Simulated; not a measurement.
{"fragment": "O", "formula": "O", "covered_by": "cod*, 2 in the cell, or 1.3 a nm²", "abbreviations": {"cod": "1,5-cyclooctadiene, C8H12"}, "face": "Ru(0001)", "about": "Part of a network of reactions for the thermal atomic layer deposition of Ru on itself. The slab was cut from the crystal at rev-vdW-DF2's lattice (a = 2.711, c = 4.276 Å), and is 6.4 Å thick, with its lowest 50% of atoms held. In rev-vdW-DF2's tests of this slab with Cl, CO and an adatom, a finer k-mesh than the energies' moved an energy of adsorption by up to 0.01 eV (0.5%), a wider cell (where the site was the same) by 0.01 eV (0.6%), and more held layers by 0.07 eV (3.3%), where the percentages are of those energies' mean size.", "method": "Plane-wave PAW DFT in our DFT code. rev-vdW-DF2 made the structures and vibrations, from starts that learned potentials proposed, and r²SCAN+rVV10, optB88-vdW and RPBE are single points on those structures. optB88-vdW is close kin to rev-vdW-DF2, so their agreement shows little. RPBE has no dispersion, so it binds large fragments too weakly, to the slab and to each other. A star marks what is adsorbed. Energies are electronic, with no zero-point energy unless they say so. PET-MAD ran with D3 dispersion. The slab is Ru100, with its lowest 50 atoms held, in a cell of 1.59 nm² by 25 Å, with a dipole correction. Its k-mesh is 2×2 shifted for structures and 3×3 shifted for energies, which are extrapolated from a Gaussian smearing of 0.2 eV. Each energy had a search for lower electronic states. rev-vdW-DF2's also tested for a magnet, and the other methods have spin only where it found one. In a bond or a structure the slab's atoms are marked (s) and the layer's (l), and z is from the slab's highest atom under the layer alone. Atoms count as bonded within 1.22 times the sum of their covalent radii plus 0.1 Å, and hollows of different stacking aren't told apart. Wavenumbers are with the slab held still, so by the reduced mass the stretch of a bond to one of its atoms is too low, by up to about half where that atom is much the lighter. The layer is held still too, so the stretch of a heavy atom's bond to one of its light atoms can be several times too low. The layer's copies are spectators, and whatever the equation names is added to them. Every structure has that same count, which stay whole on the slab but are arranged anew, and its energy is taken against the layer alone, as its own search arranged it, which needn't be the lowest way. What is added can squeeze the spectators into the rest of a small cell, which can cost more than on a wide face at this coverage. Only a metal atom that is added, bare or in a complex, may bond to spectators, and not if one of its ligands is their like. Any other bond to one counts as another species, and so as another step. Whether such a layer would form, or last at a process's temperature, isn't tested here.", "the_layer_alone_in_rev-vdW-DF2": {"copies_by_their_bonds": {"C to 2 Ru (×4); H to 1 Ru (×4)": 1, "C to 1 Ru (×4); H to 1 Ru (×2)": 1}}, "known_errors": ["Against 9 binding energies of H, O and small molecules on Ru, Rh and Ir, derived from measurements, the mean absolute error was 0.33 eV (29% of the mean size) in rev-vdW-DF2, 0.49 (43%) in r²SCAN+rVV10, 0.33 (29%) in optB88-vdW and 0.29 (25%) in RPBE. In rev-vdW-DF2, all of them were too strong. RPBE's error is mostly that of NH₃ and two alkanes, which it binds too weakly or not at all. In rev-vdW-DF2, 7 differences between them of over 0.2 eV (0.61 on average) were 25% off, and 100% had the right sign. So rev-vdW-DF2 missed our pass mark (0.2 eV and 25%, with differences under 50% off and 85% right in sign). Trends between faces are barely tested. No measured case had a halogen, a precursor or a large ligand, or was on Mo or a compound.", "That check is of clean faces. Among spectators only two values were checked, water's binding among O on Ru and CO's barrier to burning among O on Rh (with 0.44 of a layer, against the measured 0.5), and the mean absolute error was 0.18 eV (20% of the mean size) in rev-vdW-DF2, 0.33 (37%) in r²SCAN+rVV10, 0.18 (21%) in optB88-vdW and 0.27 (30%) in RPBE. These are too few for a pass.", "A lower arrangement may exist. A fragment that is no step's reactant has seldom had such a start.", "Of 161 random states and tops on covered faces, a search twice as long from another seed found one lower by over 0.1 eV for 29 (18%), by 1.12 eV at most, and only a higher one for 25. It found one for 1 of the 2 that had none.", "In 14 random cases with no spin in the narrower cells, VASP's r²SCAN+rVV10 gave the saddles' heights over their two ends within 0.008 eV of this program's on average (1.0% of their mean size), and 0.04 eV at worst."], "search": "The learned potential PET-MAD relaxed 73 starts, and then 32 changes to the lowest. Some were set aside, as a spectator broke up (9 starts). Another learned potential relaxed the lowest again. DFT relaxed 4 of the proposed structures.", "reaction": "H2O(g) → O* + H2(g)", "its_energy_eV": {"covered": {"rev-vdW-DF2": -0.59, "r²SCAN+rVV10": -0.66, "optB88-vdW": -0.72, "RPBE": -0.09, "range": "0.63 eV, 122% of their mean size (0.13 eV without RPBE)", "signs": "agree"}, "clean": {"rev-vdW-DF2": -0.63, "r²SCAN+rVV10": -0.72, "optB88-vdW": -0.68, "RPBE": -0.18}}, "rise_from_the_clean_face_eV": {"rev-vdW-DF2": 0.05, "r²SCAN+rVV10": 0.06, "optB88-vdW": -0.04, "RPBE": 0.09, "range": "0.13 eV, of values near zero (0.10 eV without RPBE)", "signs": "differ"}, "in_rev-vdW-DF2": {"bonded": "O to 3 Ru", "bonded_on_the_clean_face": "O to 3 Ru", "bonds_to_the_slab_Å": {"O1–Ru(s)": [2.0, 2.0, 2.0]}, "bader_charge_e": -0.88, "work_function_eV": {"the_layer_alone": 3.68, "with_it": 3.69}, "wavenumbers_cm-1": "376 379 467", "to_the_nearest_spectators_Å": ["O1–H(l) 3.82", "O1–H(l) 4.47"], "structure_Å": "O1 0.00 0.00 0.72; Ru(s) -1.42 -0.82 -0.42; Ru(s) -0.01 1.64 -0.43; Ru(s) 1.43 -0.82 -0.41; H(l) 1.19 3.55 1.45; H(l) -4.31 0.35 1.85"}, "notes": ["Some of the clean face's values are from a cell of another width."], "run_times": ["a search for a fragment's layers with the learned potential PET-MAD (260 atoms): 7,534 s on 16 vCPUs (AMD EPYC).", "anneals by molecular dynamics, and relaxations with a learned potential, and not DFT (140 atoms): 61 s on one shared H100.", "relaxations with a learned potential, and not DFT, 2 runs (140 to 141 atoms): 1 s each on one shared H100.", "rev-vdW-DF2 relaxation of a slab in our DFT code, 9 runs (140 to 141 atoms): 213 to 499 s each on 16 vCPUs (AMD EPYC, Intel Xeon).", "rev-vdW-DF2 single point on a slab in our DFT code, with a search for lower electronic states, 3 runs (140 to 141 atoms): 154 to 1,642 s each on 16 vCPUs (AMD EPYC, Intel Xeon).", "a search for a fragment's poses with the learned potential PET-MAD (101 atoms): 40 s on 16 vCPUs (AMD EPYC).", "a search for a fragment's poses among spectators with the learned potential PET-MAD (141 atoms): 337 s on 16 vCPUs (AMD EPYC).", "r²SCAN+rVV10 single point on a slab in our DFT code, with a search for lower electronic states, 2 runs (140 to 141 atoms): 411 to 619 s each on 16 vCPUs (AMD EPYC).", "optB88-vdW single point on a slab in our DFT code, with a search for lower electronic states, 2 runs (140 to 141 atoms): 165 to 350 s each on 16 vCPUs (AMD EPYC, Intel Xeon).", "RPBE single point on a slab in our DFT code, with a search for lower electronic states, 2 runs (140 to 141 atoms): 106 to 126 s each on 16 vCPUs (AMD EPYC).", "rev-vdW-DF2 force constants of an adsorbate by finite differences in our DFT code (141 atoms): 247 s on 16 vCPUs (AMD EPYC)."]}